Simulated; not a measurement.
{"formula": "CsPO3", "space_group": "Pnma", "property": "elastic stiffness", "method": {"name": "r²SCAN, from the stresses under small strains with the atoms relaxed, at 0 K", "program": "dft", "known_error": "In our tests of r²SCAN on semiconductors and insulators without moments, the bulk modulus was typically 6% from the measured one (167 crystals), and the shear modulus 4%, mostly too high (57)."}, "notes": ["The remaining notes are on the crystal's structure and ground state.", "The gap in r²SCAN is typically 20 to 30% too narrow, by our tests."], "caution": "Some of these results are doubtful; see the notes after them.", "values": {"bulk_modulus_GPa": null, "shear_modulus_GPa": null, "young_modulus_GPa": null, "poisson_ratio": null, "elastically_stable": null, "elastic_constants_GPa": null, "density_g_per_cm3": 3.55}, "structure": {"cell": {"a": 4.588, "b": 6.522, "c": 13.247}, "sites": [["Cs", "4c", 0.2164, 0.25, 0.0969], ["P", "4c", 0.334, 0.25, 0.8219], ["O", "4c", 0.1724, 0.25, 0.7137], ["O", "8d", 0.2212, 0.5531, 0.3753]], "relaxed_in": "r²SCAN", "starting_structure": "a calculated one from the Materials Cloud three-dimensional crystals database, as copied in the data set Massive Atomic Diversity"}, "ground_state": {"method": "r²SCAN", "program": "dft", "energy_above_hull_meV_per_atom": 13, "magnetic_order": "none"}, "notes_on_the_results": {"notes": ["A strain of about 1% moves atoms by up to 0.29 Å, too far for the stresses to be taken as linear in it, so there are no reliable elastic constants. The crystal is very soft along that motion, or unstable. Atoms of the site O1, counting that element's sites in the structure's order, move furthest, one of them roughly along b, under the strain ε₃ = +1%, ε₆ = −1.5% (x along a and y in the plane of a and b).", "A linear fit to the stresses all the same gives, in GPa, C₁₁ = 76.3, C₁₂ = 25.2, C₁₃ = 9.3, C₂₂ = 47.0, C₂₃ = 12.7, C₃₃ = 23.0, C₄₄ = 1.0, C₅₅ = 6.4, C₆₆ = 6.4 (atoms relaxed under strains of about 1%, x along a and y in the plane of a and b). Hill's mean of those gives a bulk modulus of 23.2 GPa and a shear modulus of 6.4 GPa. These numbers may be far off, and don't count as results.", "The remaining notes are on the crystal's structure and ground state.", "The crystal lies 13 meV per atom above another structure of this formula, one from the Materials Project in space group P2_1/c."]}, "run_times": {"this_property": ["r²SCAN relaxation in a fixed cell for the elastic constants, 6 runs (20 atoms, 60 k-points): from 18 s (6 steps) to 39 s (9 steps) on 16 vCPUs (AMD EPYC), summing to 2.5 min."]}}